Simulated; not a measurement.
{"material": "amorphous SiO₂/largely crystalline HfO₂ with an oxide layer of 75% U and 25% Be", "family": "dipole layers between amorphous silica and largely crystalline hafnia", "design": {"dopant": "Be", "codopant": "U", "share": 75}, "added_cations_1e14_per_cm2": {"Be": 1.81, "U": 5.44}, "method": "Learned potentials made this structure. NEP89 quenched the two films, and PET-MAD relaxed them, and then, with every mass set to 25 u, melted the middle of the stack at 5000 K, held it at 3200 K for 4.5 ps, cooled it to 1400 K in 9 ps and then to 100 K, and relaxed it. r²SCAN at 500 eV (PAW, Γ point, dipole correction) then relaxed it for up to 12 steps, towards 0.12 eV/Å. Atoms tagged 0 stayed where the potentials put them, and those tagged 2 moved as one body. The undoped stacks' and crystalline oxides' values were calculated beforehand in the DFT code, with the same PAW files. A threshold shift is the vacuum step of a blank, which is the same stack with a layer of HfO₂, less this stack's.", "check_against_measurements": "This method missed its check: for six elements, differences between mean shifts were 0.32 V off, where 0.25 was allowed and predicting no change gives 0.44. That supports a large change's direction, and not its size. The other quantities are unchecked. No measured shift was compared for Be. No measured shift was compared for U.", "limits": "There is no silicon channel, gate metal or fixed charge, and the layer was put at the interface by hand. The potentials have no explicit long-range electrostatics. PET-MAD's energies favour large dipoles more than r²SCAN's do, so it probably exaggerates differences between layers. The slab's free faces can set its gap. The melt's height is fixed by an assumed volume for each oxide, which the added thickness mostly repeats.", "note": "This is one small glass. Its step scatters from glass to glass by 0.6 to 1.2 V, depending on the layer, so only the mean of many is a prediction. A state's shares are as the DFT code divides it among the atoms, and another division would give other shares.", "zero_of_the_shifts": "The blank only adds HfO₂ to HfO₂, which should shift nothing, yet its vacuum step lies 0.26 ± 0.05 V from that of the stack with no layer, for an unknown cause. So the zero of these shifts is unsure by about that much, and those from the blank were mostly more negative than the measured ones. This layer's mean shift is negative from the blank and positive from the stack with no layer, so the calculation doesn't show which way it moves a threshold.", "threshold_shift_of_all_cells_V": {"mean": -0.044, "standard_error": 0.062, "cells": 123, "mean_from_the_stack_with_no_layer": 0.228}, "r2SCAN": {"vacuum_step_hafnia_less_silica_eV": -2.027, "slab_gap_eV": 1.706, "highest_filled_state_shares": {"O": 0.93, "Si": 0.0, "Hf": 0.04, "Be": 0.0, "U": 0.03}, "lowest_empty_state_shares": {"O": 0.1, "Si": 0.0, "Hf": 0.01, "Be": 0.0, "U": 0.89}, "threshold_shift_V": 0.25, "largest_force_left_eV_per_angstrom": 0.111, "dopants": {"Be": {"effective_coordination_number": 3.77, "oxygen_bond_angstrom": 1.642, "share_of_its_oxygens_on_Si": 0.25, "share_of_its_oxygens_on_Hf": 1.0}, "U": {"effective_coordination_number": 4.47, "oxygen_bond_angstrom": 2.007, "share_of_its_oxygens_on_Si": 0.3, "share_of_its_oxygens_on_Hf": 0.48}}, "Si_O_Si_bridges": 39, "oxygens_on_one_Si": 18, "O_O_bonds": 0}, "structure_from_the_learned_potentials": {"cell_angstrom": [10.5, 10.5, 30.0], "elements": "O O Si O Si Si Si O O O O Si O O O O O O O Si O Si O Si O Si Si O O Si O Si O O O O O Si O O Si O Si Si O O Si O O O O Si Si O O O Si O Si O O O O O O O O Si O Si Si O O O O O Hf O O Hf Hf Hf O O Hf O O O O O Hf O O Hf Hf Hf Hf O O O O O Hf O Hf O O O Hf O O O O O O O Hf Hf Hf Hf Hf O Hf Hf O O O O O O Hf O O Hf O O O Hf O O Hf O O O Be U O O U O O U O O U O O O U O O O O O O U O Be O O O O", "tags": "1010111001001001011010101001001001000011101110100000010011100111011000101121211111112112222112121211112112212112222211111121211111112111122111111111111111111111111111111111", "positions_angstrom": [[3.607, 1.162, 9.805], [4.858, 1.587, 7.518], [4.841, 6.633, 9.443], [4.294, 5.002, 6.596], [0.654, 3.572, 11.119], [1.929, 10.46, 17.096], [3.184, 1.763, 11.261], [9.667, 4.363, 6.0], [8.791, 8.791, 8.144], [4.523, 9.435, 11.261], [9.619, 6.216, 7.664], [8.195, 3.984, 6.621], [3.864, 5.608, 10.253], [8.882, 0.385, 5.049], [7.023, 5.058, 6.265], [0.14, 3.68, 12.657], [2.601, 3.229, 5.784], [4.828, 8.167, 18.353], [8.109, 7.165, 11.821], [2.325, 1.642, 5.885], [9.884, 3.108, 10.219], [7.65, 1.052, 5.895], [2.926, 0.638, 12.378], [9.894, 7.629, 8.4], [7.325, 9.342, 10.701], [5.708, 5.776, 6.853], [1.197, 8.036, 6.124], [0.646, 7.015, 15.047], [0.794, 8.129, 7.722], [0.125, 5.529, 6.57], [5.728, 7.301, 10.616], [8.999, 10.402, 8.149], [2.305, 1.253, 7.488], [7.367, 2.641, 20.501], [0.942, 1.291, 5.143], [7.701, 0.554, 7.447], [5.988, 5.991, 8.44], [3.509, 1.893, 8.395], [2.504, 6.559, 18.576], [9.093, 0.107, 12.295], [2.564, 5.832, 11.241], [0.524, 9.231, 5.272], [6.82, 8.059, 11.527], [6.099, 9.079, 14.506], [6.983, 1.281, 11.263], [8.339, 3.732, 8.218], [0.762, 8.6, 14.966], [3.242, 3.494, 8.405], [4.696, 9.592, 6.961], [5.389, 7.23, 6.191], [7.774, 2.646, 5.842], [4.857, 0.524, 6.26], [4.173, 8.086, 6.869], [9.078, 5.489, 10.177], [3.883, 7.493, 8.362], [3.593, 0.827, 5.276], [8.626, 4.027, 9.766], [9.93, 9.468, 14.785], [9.499, 6.706, 11.143], [1.544, 5.079, 7.23], [6.196, 0.616, 5.362], [2.518, 7.452, 11.39], [1.345, 4.961, 10.572], [10.115, 7.691, 10.004], [0.556, 6.672, 5.504], [9.07, 0.452, 9.663], [1.788, 8.907, 13.664], [10.387, 0.167, 5.629], [2.803, 8.039, 6.008], [2.924, 4.26, 7.0], [8.174, 0.173, 10.981], [10.269, 0.291, 7.239], [2.518, 2.866, 22.226], [8.516, 1.003, 22.121], [6.065, 4.533, 23.127], [7.091, 10.381, 14.777], [1.79, 6.28, 24.104], [5.015, 6.297, 21.681], [2.413, 1.094, 20.484], [1.517, 6.329, 20.308], [6.128, 6.741, 17.253], [6.417, 2.599, 18.559], [4.958, 2.78, 21.684], [8.504, 8.083, 22.139], [9.475, 1.031, 23.882], [4.615, 2.972, 17.887], [0.51, 7.989, 20.876], [6.063, 1.033, 23.134], [8.261, 2.781, 24.228], [3.12, 8.031, 24.065], [6.953, 6.285, 22.509], [4.21, 3.534, 15.214], [5.271, 0.828, 19.515], [1.79, 9.777, 24.108], [4.045, 8.012, 22.231], [6.954, 2.782, 22.509], [1.635, 2.983, 20.139], [8.259, 6.275, 24.224], [7.774, 6.282, 20.603], [10.107, 9.976, 19.833], [9.987, 6.309, 19.371], [2.527, 9.768, 22.248], [9.477, 4.531, 23.869], [8.146, 6.243, 17.104], [1.058, 2.703, 16.392], [3.116, 1.029, 24.055], [0.038, 2.773, 23.166], [6.855, 2.486, 16.494], [6.953, 9.783, 22.512], [8.498, 4.413, 22.105], [2.526, 6.291, 22.215], [8.259, 9.777, 24.235], [0.038, 6.278, 23.168], [0.037, 9.777, 23.177], [6.063, 8.033, 23.136], [0.75, 4.526, 24.942], [4.038, 4.54, 22.204], [1.622, 9.704, 20.328], [3.716, 4.789, 18.195], [9.036, 4.612, 20.102], [3.959, 1.063, 22.161], [4.62, 9.813, 14.441], [9.475, 8.031, 23.878], [0.656, 5.392, 13.907], [3.118, 4.533, 24.054], [5.837, 4.555, 13.118], [7.621, 0.852, 18.505], [3.047, 8.14, 20.376], [5.35, 1.843, 13.877], [0.553, 4.604, 20.799], [8.93, 0.559, 14.189], [4.996, 9.769, 21.62], [0.75, 1.031, 24.951], [8.856, 1.035, 20.084], [7.538, 9.728, 20.569], [10.106, 2.55, 19.885], [4.37, 2.808, 11.622], [1.789, 2.778, 24.102], [0.749, 8.025, 24.949], [4.111, 6.974, 13.903], [9.03, 7.939, 20.154], [7.396, 8.294, 18.519], [2.465, 9.627, 18.449], [2.828, 1.086, 16.234], [3.289, 7.982, 18.759], [6.393, 2.951, 12.217], [10.206, 2.028, 14.83], [6.418, 5.145, 15.765], [6.113, 9.738, 18.939], [5.515, 5.417, 18.675], [1.928, 3.443, 18.187], [3.355, 9.058, 12.548], [1.627, 9.169, 16.189], [0.693, 0.93, 17.445], [8.194, 4.42, 16.323], [6.276, 8.44, 13.02], [8.141, 2.497, 13.415], [3.123, 4.541, 20.26], [5.073, 1.309, 15.624], [1.729, 4.248, 15.249], [1.759, 2.439, 10.992], [4.14, 5.975, 16.545], [9.338, 4.627, 14.52], [9.924, 3.741, 16.982], [10.498, 6.468, 12.348], [4.156, 5.251, 14.551], [7.238, 3.818, 10.559], [9.563, 3.181, 13.756], [6.214, 8.042, 15.71], [7.875, 4.021, 18.495], [5.243, 0.152, 17.058], [2.568, 5.218, 12.79]]}, "structure_after_r2SCAN": {"cell_angstrom": [10.5, 10.5, 30.0], "elements": "O O Si O Si Si Si O O O O Si O O O O O O O Si O Si O Si O Si Si O O Si O Si O O O O O Si O O Si O Si Si O O Si O O O O Si Si O O O Si O Si O O O O O O O O Si O Si Si O O O O O Hf O O Hf Hf Hf O O Hf O O O O O Hf O O Hf Hf Hf Hf O O O O O Hf O Hf O O O Hf O O O O O O O Hf Hf Hf Hf Hf O Hf Hf O O O O O O Hf O O Hf O O O Hf O O Hf O O O Be U O O U O O U O O U O O O U O O O O O O U O Be O O O O", "tags": "1010111001001001011010101001001001000011101110100000010011100111011000101121211111112112222112121211112112212112222211111121211111112111122111111111111111111111111111111111", "positions_angstrom": [[3.583, 1.188, 9.823], [4.858, 1.587, 7.518], [4.826, 6.622, 9.429], [4.294, 5.002, 6.596], [0.594, 3.581, 11.127], [1.867, 10.458, 17.065], [3.118, 1.766, 11.262], [9.667, 4.363, 6.0], [8.791, 8.791, 8.144], [4.432, 9.468, 11.212], [9.619, 6.216, 7.664], [8.195, 3.984, 6.621], [3.836, 5.596, 10.234], [8.882, 0.385, 5.049], [7.023, 5.058, 6.265], [0.085, 3.691, 12.67], [2.601, 3.229, 5.784], [4.694, 8.175, 18.309], [8.073, 7.23, 11.842], [2.325, 1.642, 5.885], [9.816, 3.125, 10.245], [7.65, 1.052, 5.895], [2.862, 0.62, 12.373], [9.894, 7.629, 8.4], [7.246, 9.358, 10.675], [5.708, 5.776, 6.853], [1.197, 8.036, 6.124], [0.576, 7.036, 15.042], [0.794, 8.129, 7.722], [0.125, 5.529, 6.57], [5.674, 7.296, 10.635], [8.999, 10.402, 8.149], [2.305, 1.253, 7.488], [7.261, 2.658, 20.47], [0.942, 1.291, 5.143], [7.701, 0.554, 7.447], [5.988, 5.991, 8.44], [3.509, 1.893, 8.395], [2.394, 6.554, 18.537], [8.998, 0.111, 12.292], [2.54, 5.82, 11.216], [0.524, 9.231, 5.272], [6.76, 8.085, 11.522], [6.037, 9.098, 14.507], [6.92, 1.297, 11.206], [8.339, 3.732, 8.218], [0.721, 8.617, 14.917], [3.242, 3.494, 8.405], [4.696, 9.592, 6.961], [5.389, 7.23, 6.191], [7.774, 2.646, 5.842], [4.857, 0.524, 6.26], [4.173, 8.086, 6.869], [8.995, 5.508, 10.21], [3.883, 7.493, 8.362], [3.593, 0.827, 5.276], [8.571, 4.046, 9.764], [9.895, 9.504, 14.765], [9.446, 6.735, 11.146], [1.544, 5.079, 7.23], [6.196, 0.616, 5.362], [2.515, 7.441, 11.399], [1.299, 4.962, 10.578], [10.102, 7.687, 10.009], [0.556, 6.672, 5.504], [9.054, 0.453, 9.669], [1.696, 8.91, 13.599], [10.387, 0.167, 5.629], [2.803, 8.039, 6.008], [2.924, 4.26, 7.0], [8.113, 0.18, 10.95], [10.269, 0.291, 7.239], [2.403, 2.859, 22.197], [8.388, 1.004, 22.092], [5.939, 4.533, 23.098], [7.064, 10.363, 14.773], [1.664, 6.279, 24.075], [4.897, 6.298, 21.646], [2.294, 1.089, 20.455], [1.392, 6.33, 20.276], [6.034, 6.762, 17.241], [6.292, 2.594, 18.554], [4.84, 2.78, 21.653], [8.372, 8.09, 22.11], [9.349, 1.031, 23.853], [4.508, 2.961, 17.818], [0.387, 7.992, 20.867], [5.937, 1.032, 23.105], [8.135, 2.78, 24.2], [2.994, 8.031, 24.036], [6.827, 6.285, 22.48], [4.146, 3.479, 15.126], [5.145, 0.885, 19.521], [1.664, 9.776, 24.078], [3.919, 8.005, 22.206], [6.827, 2.782, 22.48], [1.52, 2.978, 20.125], [8.133, 6.275, 24.195], [7.668, 6.285, 20.574], [10.0, 9.992, 19.806], [9.88, 6.314, 19.355], [2.423, 9.767, 22.224], [9.351, 4.531, 23.84], [8.042, 6.21, 17.128], [0.936, 2.755, 16.384], [2.99, 1.029, 24.026], [-0.088, 2.773, 23.137], [6.731, 2.462, 16.473], [6.827, 9.783, 22.483], [8.371, 4.412, 22.077], [2.408, 6.291, 22.186], [8.132, 9.777, 24.206], [-0.088, 6.278, 23.139], [-0.089, 9.777, 23.148], [5.936, 8.033, 23.107], [0.624, 4.526, 24.913], [3.916, 4.543, 22.185], [1.504, 9.707, 20.311], [3.589, 4.792, 18.162], [8.931, 4.615, 20.082], [3.836, 1.068, 22.134], [4.566, 9.848, 14.476], [9.349, 8.031, 23.849], [0.584, 5.412, 13.904], [2.992, 4.533, 24.025], [5.796, 4.596, 13.088], [7.485, 0.842, 18.496], [2.918, 8.133, 20.34], [5.416, 1.772, 13.837], [0.433, 4.603, 20.787], [8.862, 0.562, 14.178], [4.893, 9.753, 21.532], [0.624, 1.031, 24.922], [8.733, 1.039, 20.063], [7.429, 9.727, 20.536], [10.003, 2.537, 19.858], [4.288, 2.803, 11.696], [1.663, 2.778, 24.073], [0.623, 8.025, 24.92], [4.069, 6.976, 13.917], [8.924, 7.952, 20.133], [7.229, 8.313, 18.478], [2.357, 9.629, 18.426], [2.831, 1.062, 16.25], [3.153, 7.978, 18.732], [6.33, 2.95, 12.195], [10.078, 2.083, 14.853], [6.332, 5.137, 15.761], [5.94, 9.753, 18.954], [5.391, 5.407, 18.632], [1.828, 3.439, 18.171], [3.315, 9.067, 12.528], [1.604, 9.182, 16.131], [0.626, 0.94, 17.356], [8.102, 4.411, 16.303], [6.176, 8.489, 12.997], [8.073, 2.538, 13.379], [3.007, 4.538, 20.226], [4.96, 1.375, 15.626], [1.689, 4.259, 15.241], [1.69, 2.434, 11.011], [4.038, 5.951, 16.476], [9.262, 4.665, 14.517], [9.858, 3.829, 17.005], [10.449, 6.482, 12.351], [4.1, 5.233, 14.497], [7.167, 3.833, 10.548], [9.493, 3.208, 13.752], [6.142, 8.02, 15.673], [7.769, 4.004, 18.444], [5.275, 0.152, 17.05], [2.54, 5.217, 12.777]]}, "run_times": ["melt and quench of 2 cells with the learned potential PET-MAD, 64 runs (172 atoms): 2,895 to 4,950 s each on 4 vCPUs (AMD EPYC, Intel Xeon).", "r²SCAN relaxation, 128 runs (172 atoms): 465 to 4,455 s each on 16 vCPUs (AMD EPYC, Intel Xeon).", "HSE06 single point, 4 runs (172 atoms): 569 to 924 s each on 16 vCPUs (AMD EPYC)."]}